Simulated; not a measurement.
{"formula": "Sc6Mg3O", "space_group": "R-3m", "property": "surface energy and work function", "of": {"face": "(1 0 -1 1)", "termination": "half a plane of O, with ScMg2 at 1.04 Å beneath it as cut"}, "method": {"name": "r²SCAN on a slab", "program": "dft", "known_error": "In our r²SCAN tests on four faces of Fe and Ni, work functions were 0.25 to 1.0 eV too low, and Fe's mean surface energy matched measurement; other magnets' are untested."}, "notes": ["The slab was started in the crystal's magnetic order, and no other was tried at the face.", "The surface stress is rough: in our test on one face of a metal, it went from 0.8 to 1.9 N/m with the mesh and the thickness.", "The cut leaves half of one plane on each side, and a face that ends in a whole plane can have very different values.", "The cut breaks 20.8 Sc–Mg (3.24 to 3.27 Å), 12.1 Sc–Sc (3.11 to 3.33 Å), 5.2 Sc–O (2.24 Å) and 3.5 Mg–Mg (3.21 Å) bonds per nm², for the two new faces together.", "The slab is bare and stoichiometric. A learned potential (PET-OMat) chose its cut and starting positions, from which r²SCAN relaxed it. A reconstruction may have been missed, and no other thickness was tried."], "caution": "The crystal's structure or ground state is in some doubt; see the notes after the results.", "values": {"surface_energy_J_per_m2": 0.97, "work_function_eV": 3.53, "tensile_surface_stress_averaged_over_directions_N_per_m": -0.1, "outer_atoms_move_out_from_slab_middle_A": {"O": -0.6}}, "structure": {"cell": {"a": 9.685, "c": 15.794}, "sites": [["Sc", "18h", 0.1084, 0.8916, 0.4186], ["Sc", "18h", 0.1111, 0.8889, 0.0788], ["Mg", "18h", 0.1089, 0.8911, 0.7523], ["O", "3a", 0, 0, 0], ["O", "3b", 0, 0, 0.5]], "relaxed_in": "r²SCAN", "starting_structure": "a calculated one from the Alexandria database", "slab": {"atoms": 80, "thickness_A": 14.8, "surface_cell": {"a": 7.68, "b": 15.36, "gamma": 78.2}}}, "ground_state": {"method": "r²SCAN", "program": "dft", "energy_above_hull_meV_per_atom": 82, "magnetic_order": "ferromagnetic", "kind_of_order_is_decided_in_this_method": false}, "notes_on_the_results": {"notes": ["Another cut of this face gives 0.97 J/m², as the mean of its two sides.", "The remaining notes are on the crystal's structure and ground state.", "The magnetic order is undecided, since the lowest states are too close to rank with confidence. DFT often gives a metal weak moments that the real one lacks, so this one's may not be real."]}, "run_times": {"this_property": ["The learned potential PET-OMat, first guess at the structure, which DFT may not use (20 atoms): 11 s on 4 vCPUs (AMD EPYC).", "The learned potential PET-OMat, screening and relaxations of candidate slabs, 4 runs: from 59 s (at most 96 atoms, 1 face) to 4.6 min (at most 96 atoms, 11 faces) on 16 vCPUs (AMD EPYC), summing to 9.4 min.", "r²SCAN relaxation in a fixed cell, 4 runs (spin-polarised, cell with vacuum): from 2.1 min (40 atoms, 16 k-points, 5 steps) to 8.5 min (80 atoms, 12 k-points, 7 steps) on 16 vCPUs (AMD EPYC), summing to 22 min.", "r²SCAN relaxation in a fixed cell (40 atoms, 20 k-points, spin-polarised, cell with vacuum, 5 steps): 9 s on one H100 GPU.", "r²SCAN single point, 3 runs (spin-polarised): from 7 s (20 atoms, 576 k-points) to 23 s (80 atoms, 32 k-points, cell with vacuum) on one H100 GPU, summing to 41 s.", "r²SCAN single point, 7 runs (spin-polarised): from 2.0 min (20 atoms, 468 k-points) to 7.2 min (80 atoms, 24 k-points, cell with vacuum) on 16 vCPUs, summing to 31 min.", "Together these used 17 vCPU-hours and 50 s of an H100.", "These runs were for 5 cuts of its faces together."]}}